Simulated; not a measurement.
{"formula": "CsAlSiO4", "space_group": "Pna2_1", "property": "electronic permittivity and Born charges", "method": {"name": "HSE06 perturbation theory, with the ions held, on the structure from r²SCAN", "program": "dft", "known_error": "In our tests of HSE06 on 19 crystals without moments, the electronic permittivity was typically 2% from the measured one, and at worst 35% too low."}, "notes": ["The indices and the reflectance, at normal incidence, hold well below the gap and above the vibrations, and the polarisability is by Clausius and Mossotti's relation. A single permittivity is a mean over directions, and the single index and the reflectance follow from the mean electronic permittivity. The principal indices are listed lowest first, and the birefringence is their spread.", "Tensors have x along a and y in the plane of a and b, and a Born tensor is that of the atom at its site's listed position, with a row for each direction of the field. An element's sites are numbered in the structure's order.", "The structure's stability wasn't tested in HSE06.", "The remaining notes are on the crystal's structure and ground state.", "The gap in r²SCAN is typically 20 to 30% too narrow, by our tests."], "structure": {"cell": {"a": 8.936, "b": 9.446, "c": 5.436}, "sites": [["Cs", "4a", -0.0007, 0.2017, 0], ["Al", "4a", 0.1834, 0.4158, 0.4912], ["Si", "4a", 0.1899, 0.5846, 0.991], ["O", "4a", 0.0098, 0.5883, 0.9908], ["O", "4a", 0.2476, 0.2438, 0.4552], ["O", "4a", 0.2517, 0.487, 0.766], ["O", "4a", 0.2519, 0.5192, 0.2484]], "relaxed_in": "r²SCAN", "starting_structure": "a calculated one from the Materials Project"}, "values": {"electronic_permittivity": 2.46, "refractive_index": 1.57, "principal_refractive_indices": [1.569, 1.569, 1.57], "birefringence": 0.001, "reflectance_below_the_gap": 0.049, "electronic_polarisability_Å3_per_formula_unit": 8.97, "electronic_permittivity_tensor": [[2.46, 0, 0], [0, 2.46, 0], [0, 0, 2.46]], "born_charges_e": [{"site": "Cs", "mean": 1.34, "tensor": [[1.39, 0, 0], [0, 1.29, 0.04], [0, 0.04, 1.32]]}, {"site": "Al", "mean": 2.73, "tensor": [[2.65, -0.19, -0.02], [-0.02, 2.78, 0.07], [-0.01, -0.03, 2.77]]}, {"site": "Si", "mean": 3.11, "tensor": [[3.05, 0.22, -0.03], [0.03, 3.14, -0.05], [-0.01, 0, 3.13]]}, {"site": "O1", "mean": -1.79, "tensor": [[-2.7, 0, 0], [0.01, -1.29, 0.02], [0, 0.01, -1.38]]}, {"site": "O2", "mean": -1.82, "tensor": [[-1.49, 0.68, -0.02], [0.55, -2.6, 0.03], [-0.02, 0.05, -1.37]]}, {"site": "O3", "mean": -1.78, "tensor": [[-1.45, 0.09, 0.03], [0.1, -1.69, -0.51], [0.03, -0.49, -2.2]]}, {"site": "O4", "mean": -1.78, "tensor": [[-1.45, -0.02, -0.1], [0, -1.63, 0.47], [-0.11, 0.47, -2.26]]}]}, "measured": ["Measured on CsAlSiO4 (phase not stated): refractive index 1.574 (at 589 nm).", "Measured on CsAlSiO4 (phase not stated): refractive index 1.574 (at 589 nm, optically isotropic)."], "ground_state": {"method": "r²SCAN", "program": "dft", "energy_above_hull_meV_per_atom": 0, "magnetic_order": "none"}, "run_times": {"this_property": ["HSE06 single point (28 atoms, 8 k-points): 13 s on 16 vCPUs (AMD EPYC).", "HSE06 DFPT permittivity and Born charges with their ground state (28 atoms, 8 k-points, further k-points of its own for the field's response): 1.9 min on 16 vCPUs (Intel Xeon).", "Together these used 34 vCPU-minutes."]}}